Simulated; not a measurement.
{"formula": "SrBi2O(BO3)2", "space_group": "P6_3/m", "property": "effective masses", "method": {"name": "r²SCAN+rVV10 without spin–orbit coupling or phonons, as the bare bands' conductivity masses, averaged over each edge's carriers at 300 K", "program": "The DFT code and BoltzTraP2 26.3.1", "known_error": "Without spin–orbit coupling, masses in compounds of Tl, Pb, Bi, Po or At can be far off, and in our tests on two lead chalcogenides were about four times the measured ones or more."}, "notes": ["A carrier's mass is the harmonic mean over directions.", "The distance to the next band is the least at one k-point, among the states within 0.1 eV of the edge.", "Spin–orbit coupling on its heavy atoms can change the masses markedly.", "The remaining notes are on the crystal's structure and ground state.", "Without spin–orbit coupling, a wide gap in r²SCAN+rVV10 of an oxide of Bi is typically within about 10% of the measured edge of absorption.", "With spin–orbit coupling a gap in r²SCAN+rVV10 is usually too narrow, so it needn't be nearer the real one than the gap without."], "caution": "The crystal's structure or ground state is in some doubt; see the notes after the results.", "structure": {"cell": {"a": 9.117, "c": 12.777}, "sites": [["Sr", "6h", 0.0471, 0.3721, 0.25], ["Bi", "12i", 0.0306, 0.3438, 0.5877], ["B", "4e", 0, 0, 0.1162], ["B", "4f", "1/3", "2/3", 0.0801], ["B", "4f", "1/3", "2/3", 0.6337], ["O", "6h", 0.038, 0.6627, 0.25], ["O", "12i", 0.0295, 0.8663, 0.6153], ["O", "12i", 0.175, 0.5225, 0.0808], ["O", "12i", 0.2023, 0.699, 0.6313]], "relaxed_in": "r²SCAN+rVV10", "starting_structure": "a calculated one from the Materials Project"}, "values": {"electron_mass_mₑ": 2.4, "electron_masses_by_direction_mₑ": {"in the ab plane": 2.6, "along c": 2.1}, "electron_density_of_states_mass_mₑ": 4.4, "effective_density_of_conduction_states_at_300_K_per_cm3": 2.3e+20, "conduction_bottom_at": "A", "distance_to_the_next_conduction_band_eV": 0.0, "hole_mass_mₑ": 1.4, "hole_masses_by_direction_mₑ": {"in the ab plane": 1.4, "along c": 1.4}, "hole_density_of_states_mass_mₑ": 2.9, "effective_density_of_valence_states_at_300_K_per_cm3": 1.3e+20, "valence_top_at": "M", "distance_to_the_next_valence_band_eV": 0.04}, "ground_state": {"method": "r²SCAN+rVV10", "program": "dft", "energy_above_hull_meV_per_atom": 0, "magnetic_order": "none"}, "notes_on_the_results": {"notes": ["Two bands meet at the conduction bottom, to within 5 meV.", "The remaining notes are on the crystal's structure and ground state.", "The ground state's band edges weren't searched for again with spin–orbit coupling, so its gap with that may be too wide."]}, "run_times": {"this_property": ["r²SCAN+rVV10 single point with band energies, 5 runs (72 atoms, 18 k-points): from 22 s (bands at 15 k-points) to 9.2 min (bands at 320 k-points) on 16 vCPUs, summing to 22 min.", "BoltzTraP2, band interpolation and Boltzmann transport (72 atoms, 12 bands, 292 irreducible k-points): 3 s on 4 vCPUs (AMD EPYC).", "Together these used 5.8 vCPU-hours."]}}